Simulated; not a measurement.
{"formula": "PtAl2Br4Cl4", "space_group": "C2/m", "property": "spin–orbit splittings at the band edges", "method": {"name": "r²SCAN with spin–orbit coupling", "program": "dft", "known_error": "In our tests on 11 semiconductors with no atom heavier than tellurium, r²SCAN's split-off energies were typically 5% under the measured ones (in Carrier and Wei, arXiv:cond-mat/0403409), while its gaps are usually too narrow, and its spin splittings have had only one test against measurement (Sakano et al., arXiv:1205.3005)."}, "notes": ["The bands, and so the gap, were made self-consistent with spin–orbit coupling, with no atom moved.", "The crystal has an inversion, which with time reversal keeps every level twofold, so no band's spins are split.", "Coordinates of k are in the reciprocal axes of the conventional cell.", "The remaining notes are on the crystal's structure and ground state.", "In a crystal of molecules, the gap in r²SCAN+rVV10 was typically 35 to 45% narrower than by G₀W₀ in our tests.", "With spin–orbit coupling a gap in r²SCAN+rVV10 is usually too narrow, so it needn't be nearer the real one than the gap without."], "values": {"r²SCAN_gap_without_the_coupling_eV": 2.15, "r²SCAN_gap_with_the_coupling_eV": 1.94, "valence_top_at": "zone-boundary point k = (1, 0, 0)", "conduction_bottom_at": "zone-boundary point k = (0.5, 0.5, 0)", "valence_spin_splitting_meV": 0, "valence_spin_splitting_coefficient_α_eV_Å": 0, "conduction_spin_splitting_meV": 0, "conduction_spin_splitting_coefficient_α_eV_Å": 0}, "structure": {"cell": {"a": 12.171, "b": 7.357, "c": 7.081, "beta": 94.17}, "sites": [["Pt", "2a", 0, 0, 0], ["Al", "4i", 0.214, 0, 0.3329], ["Br", "8j", 0.1201, 0.2328, 0.151], ["Cl", "4i", 0.1655, 0, 0.6125], ["Cl", "4i", 0.384, 0, 0.3086]], "relaxed_in": "r²SCAN+rVV10", "starting_structure": "a calculated one from the Open Quantum Materials Database"}, "ground_state": {"method": "r²SCAN+rVV10", "program": "dft", "energy_above_hull_meV_per_atom": 61, "magnetic_order": "none"}, "notes_on_the_results": {"notes": ["Without the coupling, the valence edge at the zone-boundary point k = (1, 0, 0) has three levels within 256 meV. With it, the second pair of levels there lies 113 meV lower than the first, and the third 910 meV lower. The closest fit to one threefold level has a split-off energy of 833 meV. That doesn't count as a value, since without the coupling another level lies 1.04 eV lower, and the coupling here may be strong enough to mingle the two.", "Without the coupling, the conduction edge isn't a threefold level that lies clear of the other bands, so it gets no split-off energy."]}, "run_times": {"this_property": ["r²SCAN single point, 2 runs (11 atoms): 19 s (30 k-points) and 20 s (135 k-points) on 4 vCPUs (Intel Xeon).", "r²SCAN single point with band energies, 2 runs (11 atoms, 30 k-points): 6 s (bands at 76 k-points) and 10 s (bands at 73 k-points) on 16 vCPUs (Intel Xeon).", "r²SCAN+SOC single point with band energies (11 atoms, 30 k-points, with a search for the band edges over many further k-points): 15 s on 16 vCPUs (Intel Xeon).", "Together these used 11 vCPU-minutes."]}}